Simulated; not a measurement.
{"formula": "Mg3HgTe4", "space_group": "P-43m", "property": "electric field gradients and quadrupole couplings", "method": {"name": "r²SCAN+rVV10", "program": "dft", "known_error": "In our tests on 74 crystals, 83 quadrupole couplings of various elements lay typically 10% from the measured ones, and within 25% four times in five, though small ones can be far off."}, "notes": ["The gradients are for atoms at rest. Vzz is the tensor's principal value of largest size. A coupling is the size of eQVzz/h, for the isotope's tabulated quadrupole moment Q (Stone, IAEA, INDC(NDS)-0833, 2021).", "Spin–orbit coupling is left out, which can move the gradients at and beside Hg and Te. In our tests it moved some heavy elements' by next to nothing, and Bi's in Bi₂Se₃ by over half.", "The remaining notes are on the crystal's structure and ground state.", "The gap in r²SCAN+rVV10 is typically 20 to 30% too narrow, by our tests.", "With spin–orbit coupling a gap in r²SCAN+rVV10 is usually too narrow, so it needn't be nearer the real one than the gap without."], "values": {"sites": {"Mg": {"Vzz_1e21_V_per_m2": -0.13, "asymmetry": 0.0, "Vzz_axis": "along ⟨100⟩", "isotope": "25Mg", "quadrupole_coupling_size_MHz": 0.623, "highest_NQR_line_MHz": 0.187}, "Hg": {"Vzz_1e21_V_per_m2": 0.0}, "Te": {"Vzz_1e21_V_per_m2": 17.5, "asymmetry": 0.0}}}, "structure": {"cell": {"a": 6.46}, "sites": [["Mg", "3c", 0, 0.5, 0.5], ["Hg", "1a", 0, 0, 0], ["Te", "4e", 0.2538, 0.2538, 0.2538]], "relaxed_in": "r²SCAN+rVV10", "starting_structure": "a calculated one, made by putting other elements into a structure from the Materials Project or the Crystallography Open Database and relaxing it with the learned potential PET-OMat"}, "ground_state": {"method": "r²SCAN+rVV10", "program": "dft", "energy_above_hull_meV_per_atom": 10, "magnetic_order": "none"}, "run_times": {"this_property": ["r²SCAN+rVV10 single point with electric field gradients (8 atoms, 128 k-points): 17 s on 4 vCPUs (AMD EPYC)."]}}